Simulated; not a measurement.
{"formula": "Li2NpTiS4", "space_group": "P2/m", "property": "effective masses", "method": {"name": "r²SCAN without spin–orbit coupling or phonons, as the bare bands' conductivity masses, averaged over each edge's carriers at 300 K", "program": "The DFT code and BoltzTraP2 26.3.1", "known_error": "Our tests don't cover masses that fail their checks, or that are from a gap under 0.1 eV."}, "notes": ["Carrier masses, by BoltzTraP2 on the DFT code's bands in r²SCAN without spin–orbit coupling, whose gap is 0.08 eV. They are averaged over the carriers in all of a band edge's valleys at 300 K, with one relaxation time. The figures in these notes are only a guide, and aren't given as values.", "Values are capped at 50 mₑ. A heavier mass is only rough, and the interpolation's noise can make it far too light.", "In reality an actinide's 5f bands are much changed by spin–orbit coupling and by correlation, which are left out, so the figures for any edge that is made of them are only a rough guide.", "The remaining notes are on the crystal's structure and ground state.", "A partly filled 5f shell has several states in r²SCAN, and a calculation can end in one that is up to 0.1 eV per atom above the lowest, with another gap and another ranking of the magnetic orders.", "The ground state's moments on neptunium are the spins alone, without the orbital moments that spin–orbit coupling brings. The real moments on neptunium, and their order, may be quite different, or they may vanish.", "r²SCAN puts the filled 5f levels of neptunium too high and the empty ones too low, so the real gap may be much wider than r²SCAN's.", "The ground state's two gaps alone don't show whether spin–orbit coupling has inverted the bands.", "r²SCAN can choose the wrong magnetic order, or give one to a crystal that really has none."], "caution": "Some of these results are doubtful; see the notes after them.", "values": {"electron_mass_mₑ": null, "hole_mass_mₑ": null}, "structure": {"cell": {"a": 6.436, "b": 3.791, "c": 6.534, "beta": 109.14}, "sites": [["Li", "1a", 0, 0, 0], ["Li", "1e", 0.5, 0.5, 0], ["Np", "1f", 0, 0.5, 0.5], ["Ti", "1g", 0.5, 0, 0.5], ["S", "2m", 0.2641, 0, 0.7544], ["S", "2n", 0.2739, 0.5, 0.2654]], "relaxed_in": "r²SCAN", "starting_structure": "a calculated one from the Alexandria database"}, "ground_state": {"method": "r²SCAN", "program": "dft", "energy_above_hull_meV_per_atom": 66, "magnetic_order": "antiferromagnetic", "kind_of_order_is_decided_in_this_method": false}, "notes_on_the_results": {"notes": ["Electrons: 0.66 mₑ along b, 1.17 at 4° from a and 13.4 at 4° from the normal to the ab plane, with a harmonic mean of 1.22. Their density-of-states mass, with all bands and valleys, is 2.20 mₑ. At the edge's own wavevector, the next band of its spin lies 0.46 eV higher. Among the states within 0.1 eV of the edge, that vertical distance falls to about 0.17 eV.", "Holes: 0.43 mₑ along a, 1.04 along b and 97 normal to the ab plane, with a harmonic mean of 0.91. Their density-of-states mass, with all bands and valleys, is 2.37 mₑ. At the edge's own wavevector, the next band of its spin lies 0.28 eV lower. Among the states within 0.1 eV of the edge, that vertical distance falls to about 0.13 eV.", "The magnetic cell is twice as large as the crystal's primitive cell. That folds the bands, so the next band can be the same one, brought from another wavevector.", "With a gap under 0.1 eV the masses are unsure, since a slight error in the levels could close it, or change a light mass greatly.", "The remaining notes are on the crystal's structure and ground state.", "The magnetic order is undecided, since the lowest states are too close to rank with confidence."]}, "run_times": {"this_property": ["r²SCAN single point with band energies, 6 runs (16 atoms, 320 k-points, spin-polarised): from 35 s (bands at 60 k-points) to 3.1 min (bands at 320 k-points) on 16 vCPUs, summing to 11 min.", "BoltzTraP2, band interpolation and Boltzmann transport (16 atoms, 8 bands, 573 irreducible k-points): 8 s on 4 vCPUs (Intel Xeon).", "Together these used 2.9 vCPU-hours."]}}